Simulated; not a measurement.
{"formula": "Sr2InO3Br", "space_group": "P4/nmm", "property": "spin–orbit splittings at the band edges", "method": {"name": "r²SCAN with spin–orbit coupling", "program": "dft", "known_error": "In our tests on 11 semiconductors with no atom heavier than tellurium, r²SCAN's split-off energies were typically 5% under the measured ones (in Carrier and Wei, arXiv:cond-mat/0403409), while its gaps are usually too narrow, and its spin splittings have had only one test against measurement (Sakano et al., arXiv:1205.3005)."}, "notes": ["The bands, and so the gap, were made self-consistent with spin–orbit coupling, with no atom moved.", "The crystal has an inversion, which with time reversal keeps every level twofold, so no band's spins are split.", "Coordinates of k are in the reciprocal axes of the conventional cell.", "The remaining notes are on the crystal's structure and ground state.", "The gap in r²SCAN+rVV10 is typically 20 to 30% too narrow, by our tests."], "caution": "The crystal's structure or ground state is in some doubt; see the notes after the results.", "values": {"r²SCAN_gap_without_the_coupling_eV": 2.85, "r²SCAN_gap_with_the_coupling_eV": 2.85, "valence_top_at": "near k = (0.5, 0.5, 0.17)", "conduction_bottom_at": "Γ", "valence_spin_splitting_meV": 0, "valence_spin_splitting_coefficient_α_eV_Å": 0, "conduction_spin_splitting_meV": 0, "conduction_spin_splitting_coefficient_α_eV_Å": 0}, "structure": {"origin_choice": 2, "cell": {"a": 4.134, "c": 14.795}, "sites": [["Sr", "2c", 0.25, 0.25, 0.0911], ["Sr", "2c", 0.25, 0.25, 0.3364], ["In", "2c", 0.25, 0.25, 0.7928], ["O", "2c", 0.25, 0.25, 0.933], ["O", "4f", 0.75, 0.25, 0.2319], ["Br", "2c", 0.25, 0.25, 0.5773]], "relaxed_in": "r²SCAN+rVV10", "starting_structure": "a calculated one, made by putting other elements into a structure from the Materials Project or the Crystallography Open Database and relaxing it with the learned potential PET-OMat"}, "ground_state": {"method": "r²SCAN+rVV10", "program": "dft", "energy_above_hull_meV_per_atom": 25, "magnetic_order": "none"}, "notes_on_the_results": {"notes": ["Without the coupling, neither edge is a threefold level that lies clear of the other bands, so no split-off energy is given.", "The remaining notes are on the crystal's structure and ground state.", "The crystal's strongest bonds, judged by their lengths, formed layers before its relaxation, and now form a three-dimensional network."]}, "run_times": {"this_property": ["r²SCAN single point, 2 runs (14 atoms): 6 s (32 k-points) and 19 s (243 k-points) on 4 vCPUs (Intel Xeon).", "r²SCAN single point with band energies, 2 runs (14 atoms, 32 k-points): 13 s (bands at 13 k-points) and 22 s (bands at 43 k-points) on 4 vCPUs (Intel Xeon).", "r²SCAN+SOC single point with band energies (14 atoms, 32 k-points, with a search for the band edges over many further k-points): 14 s on 16 vCPUs (Intel Xeon).", "Together these used 7.7 vCPU-minutes."]}}